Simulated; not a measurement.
{"material": "amorphous Sn₇₀In₂₄Ga₆ oxide", "family": "amorphous oxide semiconductors", "design": {"base": "Sn", "second": "In", "second_percent": 24, "third": "Ga", "third_percent": 6, "fourth": null, "fourth_percent": 0}, "nominal_atomic_percent": {"Ga": 2.11, "In": 8.42, "O": 64.91, "Sn": 24.56}, "method": "The learned potential PET-MAD-S 1.6 cooled 6 melts of about 98 atoms (starting temperature 3400 to 3900 K) at 75 to 86 K/ps, with its pressure corrected to DFT's, to 45% of their starting temperature, and then to 300 K in a few ps. r²SCAN+rVV10 then relaxed each glass's atoms and volume at 0 K. Springs kept the hot anions from pairing. So fast a quench leaves more disorder than a real glass has, and the composition may really crystallise or unmix. VASP then calculated the cells in r²SCAN+rVV10 at one k-point, without spin. A cell counts as relaxed if no force is over 0.15 eV/Å. A learned potential proposes how the ions follow a strain or a field, and directions in which it slides are pinned. That can leave one cell's modulus a fifth too high. The moduli are Voigt's averages, an upper bound. Neighbours are counted within 1.32 times the cation's usual distance to its three nearest anions, and their means are over the cations. The mean bond length averages each kind of bond's median. The formation energy is from the elements' crystals and molecules, whose runs had their own cutoff and k-meshes, with no correction. The electrons' responses are plain r²SCAN's. ε∞ is from our DFT code, by perturbation theory on a 3×3×3 mesh, with the cells as VASP had relaxed them. The ions' part of κ is VASP's, with Born charges from a finite field at one k-point. The spectrum is VASP's, of independent electrons on a 3×3×3 mesh, with the empty bands raised by HSE06's shift. Tauc's line is fitted where α is 30,000 to 200,000 per cm, and no gap is given where it ends well below the cells' lowest transitions. The index is at 633 nm, from our DFT code's ε∞, with that spectrum's dispersion.", "check_against_measurements": {"summary": "Against measurements on dense films and bulk glasses of oxides and oxynitrides, this method's mean error, and its root-mean-square error in a change, were: density 1% low and 5% (45 cases); Young's modulus 18% low and 21% (29 cases); index 1% high and 3% (34 cases); dielectric constant κ 3% low and 37% (76 cases); Tauc gap 13% low and 23% (31 cases, and 1 with no value). Over amorphous materials of all sorts, they were 1% high and 2% for 50 bond lengths, and 1% high and 13% for 53 coordination numbers. No formation energy or thermal conductivity was compared. Those cases had ε∞ from VASP's finite field at one k-point, so the index and κ with our DFT code's ε∞ haven't been compared with measurements.", "properties": {"density": {"bar": "met", "least_change_taken_as_resolved": "12%"}, "Young's modulus": {"bar": "missed, with an error in a change of 21% (23% among films), against a bar of 11% and 64% for predicting no change", "least_change_taken_as_resolved": "26%"}, "refractive index": {"bar": "missed, with an error in a change of 4.1% among films, against a bar of 3.5% and 19% for predicting no change", "least_change_taken_as_resolved": "7%"}, "dielectric constant κ": {"bar": "missed, with an error in a change of 37% (45% among films), against a bar of 15% and 90% for predicting no change", "least_change_taken_as_resolved": "57%"}, "mean bond length": {"bar": "missed, with an error in a change of 2.7% among films, against a bar of 2% and 22% for predicting no change", "least_change_taken_as_resolved": "4%"}, "mean coordination number": {"bar": "missed, with an error in a change of 13% (15% among films), against a bar of 10% and 69% for predicting no change", "least_change_taken_as_resolved": "17%"}}}, "density_g_per_cm3": {"mean": 6.586, "standard_error": 0.046, "cells": 6}, "youngs_modulus_gpa": {"mean": 123.407, "standard_error": 2.886, "cells": 6}, "refractive_index": {"mean": 2.143, "standard_error": 0.01, "cells": 4}, "static_dielectric_constant": {"mean": 15.677, "standard_error": 0.536, "cells": 4}, "mean_coordination": {"mean": 5.754, "standard_error": 0.06, "cells": 6}, "mean_bond_length_angstrom": {"mean": 2.078, "standard_error": 0.004, "cells": 6}, "formation_energy_ev_per_atom": {"mean": -1.77, "standard_error": 0.005, "cells": 6}, "reuss_lower_bound_on_youngs_modulus_gpa": 114.549, "neighbours": {"Ga": {"O": {"number": 4.692, "median_distance_angstrom": 1.893}}, "In": {"O": {"number": 5.612, "median_distance_angstrom": 2.152}}, "O": {"Ga": {"number": 0.159, "median_distance_angstrom": 1.893}, "In": {"number": 0.718, "median_distance_angstrom": 2.152}, "Sn": {"number": 2.232, "median_distance_angstrom": 2.067}}, "Sn": {"O": {"number": 5.897, "median_distance_angstrom": 2.067}}}, "notes_on_the_results": {"remarks": ["HSE06's highest filled and lowest empty levels at Γ, which may be a defect's, lie 2.39, 2.08, 2.35, 2.08 eV apart in the cells. It puts the six levels on each side of the gap 1.12 eV further apart, on average, than r²SCAN does.", "No Tauc gap is given, since the fitted line ends below the cells' lowest transitions.", "The cells' own indices are 2.116, 2.164, 2.141, 2.152, and those cells' mean density is 6.616 g/cm³."]}, "run_times": ["r²SCAN response to a field in our DFT code, 4 runs (97 atoms): 27 to 36 s each on one H100."]}